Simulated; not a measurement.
{"material": "HfO2 with La on 6.25% of the cation sites, Y on 6.25% of the cation sites and compensating vacancies on 3.12% of the O sites, stress-free", "series": ["HfO2 with 2 La on cation sites, 2 X on cation sites and 2 anion vacancies, in a cell of 32 formula units, stress-free: the element X changes", "Fluorite oxides with 2 La on cation sites, 2 Y on cation sites and 2 anion vacancies, in a cell of 32 formula units, stress-free: the host changes", "HfO2 with n La on cation sites, n Y on cation sites and n anion vacancies, in a cell of 32 formula units, stress-free: the number n changes"], "method": "Plane-wave PAW DFT in our DFT code, with static nuclei, in a neutral periodic cell of 32 formula units, Hf28La2Y2O62. Structures were searched with the learned potential PET-MAD, which also proposed the steps, and relaxed on r²SCAN+rVV10's forces at the k-point (¼, ¼, ¼). Values in r²SCAN, PBEsol and LDA are each relaxed again in that functional, on its own lattice, and HSE06's are single points on the r²SCAN+rVV10 structures. Energies, gaps and charges are taken on four k-points that include Γ, after a search for lower electronic states, which also tries spin in the main method, and in the others if the gap is narrow. A gap is between the last filled and the first empty level there, a defect's included. The smooth cutoff is centred at 570 eV, or 510 eV in HSE06. The cell's edges are free and its angles held. The polar phase's long axis is a, its polar and spacer layers alternate along b, and its polar axis is c. Space groups are those of the pure oxides. The starting state was tested for a plateau by relaxing its atoms further, towards 0.001 eV/Å, and then its cell if they moved, and any fall of over 0.5 meV per formula unit was kept. The reversed states and any minimum on a route weren't tested so. The cations are in one fixed quasi-random arrangement. Coordinations are Hoppe's effective ones, with their weighted bond lengths. The dopants' and vacancies' sites aren't searched again in the reversed state, so it can differ in energy. Uniform reversal is a climbing elastic band on which the rows of anions along c are held in step, as is the ions' net shift along a and b. The atoms are otherwise free. A barrier is its top over the starting state. That top wasn't tested for a second unstable direction, so a lower way may lie beside it. The polarisation is half the charge that a reversal moves along c, by Berry phases. Those phases, and the images' and the reversed state's energies, are at (¼, ¼, ¼). The steepest slope is the field along c at which the band's own path would run downhill throughout. Nothing is relaxed in a field, so it only estimates the intrinsic coercive field. Real films switch by nuclei and moving walls, at lower fields. The free path holds no atoms, and its barrier depends on the cell's size. It was searched with PET-MAD, on which its way between the saddles rests. The other methods have only the saddle that is highest in the main one.", "known_errors": ["The checks against measurements give mean differences, for r²SCAN+rVV10 unless another method is named. Our marks were set beforehand. A value's is in brackets, and changes between compositions or stresses have to be within 50% of their size, with 80% going the right way.", "The polarisation by the tetragonal route, against spontaneous ones inferred from Y-doped HfO2 films: 12% off on 3 values (mark 20%). This met our marks.", "That polarisation, against √3 times the remanent one of (111) HfO2 films with Ce, Y or Zr: 2.1 times as large on 5 values (mark 20%); the changes are 46% off; 2 of 2 go the right way. This missed our marks. A remanent value counts only the part of a film that is polar and switches.", "The steepest slope of a uniform reversal's energy against its polarisation, on the route where it's least, against the coercive fields along c of (111) HfO2 films with Ce, Y or Zr: 7.7 times as large on 5 values (mark 50%). This missed our marks. Films switch by nuclei and moving walls.", "Barriers have no measured values. Other dopants weren't checked, nor the effects of vacancies or strain.", "VASP's r²SCAN+rVV10 differs by 4% on 22 barriers (of 74 meV per formula unit on average).", "In undoped crystals, on 24 barriers (of 106 meV per formula unit on average), the differences from the RPA are 5% for r²SCAN+rVV10, 7% for r²SCAN, 5% for PBEsol, 9% for LDA and 12% for HSE06.", "The free path is searched twice, the second time harder, and the lower sound one is kept. ", "Our DFT code warns that the Berry phases' mesh is coarse, but 2×2×4 k-points changed 15 polarisations by 0.3% at most.", "Another quasi-random arrangement of the dopants changed 48 uniform barriers by 11% on average, and 37 meV per formula unit at most."], "doubts": ["Some of these results are doubtful; see the notes after them."], "starting_state": {"r²SCAN+rVV10": {"a_b_c_A": [5.24, 5.086, 5.128], "volume_per_cation_site_A3": 34.17, "by_element": {"La": {"coordination": 6.8, "bond_A": 2.406, "bader_charge_e": 2.14}, "Hf": {"coordination": 6.5, "bond_A": 2.126, "bader_charge_e": 2.72}, "Y": {"coordination": 6.9, "bond_A": 2.289, "bader_charge_e": 2.25}, "O": {"coordination": 3.3, "bond_A": 2.138, "bader_charge_e": -1.37}}, "mean_anion_shifts_from_fluorite_A": {"tetragonal_along_a": 0.301, "polar_along_c": 0.227, "antipolar_along_c": 0.224}}, "gap_eV": {"r²SCAN+rVV10": 4.31, "HSE06": 5.42}}, "uniform_reversal": {"by the tetragonal structure": {"motion": "The threefold oxygens go back through their fluorite sites, and the same layers end polar.", "barrier_meV_per_formula_unit": {"r²SCAN+rVV10": 25.9, "r²SCAN": 29.3, "PBEsol": 23.8, "LDA": 16.9, "HSE06": 27.0}, "polarisation_uC_per_cm2": {"r²SCAN+rVV10": 37.5, "r²SCAN": 36.7, "PBEsol": 37.4, "LDA": 38.0}, "steepest_slope_as_a_field_there_and_back_MV_per_cm": {"r²SCAN+rVV10": [9.8, 12.9], "r²SCAN": [9.7, 13.6], "PBEsol": [9.2, 12.8], "LDA": [9.1, 12.0]}, "reversed_state's_energy_meV_per_formula_unit": {"r²SCAN+rVV10": 2.2, "r²SCAN": 3.3, "PBEsol": 2.1, "LDA": -0.6}, "r²SCAN+rVV10": {"tetragonal_minimum": "a distorted one, in which only 38% of the Hf and Zr that could have eight bonds keep them", "note": "A structure on the way lies below both polar states, so they're only metastable against it.", "anions'_mean_travel_against_the_cations_A": 0.417, "effective_charge_of_an_anion_over_that_travel_e": -1.98, "images": {"charge_switched_uC_per_cm2": [0.0, 4.5, 9.9, 17.1, 21.4, 27.6, 33.0, 39.7, 47.7, 56.6, 64.3, 69.3, 74.9], "energy_meV_per_formula_unit": [0.0, 7.8, 12.5, 18.2, 14.7, 2.9, -6.3, 2.6, 18.1, 25.8, 20.4, 13.4, 2.2], "largest_force_left_eV_per_A": 0.03}}, "top": {"r²SCAN+rVV10": {"a_b_c_A": [5.2, 5.1, 5.111], "volume_per_cation_site_A3": 33.89, "by_element": {"La": {"coordination": 7.3, "bond_A": 2.434, "bader_charge_e": 2.14}, "Hf": {"coordination": 6.5, "bond_A": 2.131, "bader_charge_e": 2.73}, "Y": {"coordination": 6.9, "bond_A": 2.279, "bader_charge_e": 2.24}, "O": {"coordination": 3.3, "bond_A": 2.145, "bader_charge_e": -1.37}}, "mean_anion_shifts_from_fluorite_A": {"tetragonal_along_a": 0.224, "polar_along_c": -0.082, "antipolar_along_c": -0.069}}, "gap_eV": {"r²SCAN+rVV10": 4.54, "HSE06": 5.69}}}, "with the layers changing roles": {"motion": "The spacer layers turn polar as the polar ones turn into spacers. Halfway is the Pbcn structure, or the tetragonal one where the antipolar shift vanishes.", "barrier_meV_per_formula_unit": {"r²SCAN+rVV10": 70.3, "r²SCAN": 68.1, "HSE06": 65.8}, "polarisation_uC_per_cm2": {"r²SCAN+rVV10": 42.5, "r²SCAN": 41.3, "PBEsol": 42.4, "LDA": 43.8}, "steepest_slope_as_a_field_there_and_back_MV_per_cm": {"r²SCAN+rVV10": [11.1, 6.6], "r²SCAN": [10.1, 6.7], "PBEsol": [10.8, 5.5], "LDA": [13.5, 4.2]}, "reversed_state's_energy_meV_per_formula_unit": {"r²SCAN+rVV10": 54.5, "PBEsol": 52.5, "LDA": 58.0}, "antipolar_shift_near_halfway_A": {"r²SCAN+rVV10": 0.0, "r²SCAN": 0.0, "PBEsol": -0.01, "LDA": 0.0}, "r²SCAN+rVV10": {"anions'_mean_travel_against_the_cations_A": 0.479, "effective_charge_of_an_anion_over_that_travel_e": -1.95, "images": {"charge_switched_uC_per_cm2": [0.0, 0.9, -0.2, -0.5, 3.2, 6.3, 9.2, 12.1, 15.4, 19.6, 25.8, 33.4, 41.5, 48.4, 55.3, 62.0, 68.4, 72.3, 76.9, 81.1, 85.1], "energy_meV_per_formula_unit": [0.0, 0.3, 0.2, 0.2, 2.3, 6.8, 12.7, 18.2, 22.8, 26.9, 29.9, 30.6, 29.5, 36.1, 51.2, 65.0, 70.1, 68.4, 63.5, 57.6, 54.5], "largest_force_left_eV_per_A": 0.07}}, "top": {"r²SCAN+rVV10": {"a_b_c_A": [5.235, 5.109, 5.126], "volume_per_cation_site_A3": 34.27, "by_element": {"La": {"coordination": 6.8, "bond_A": 2.394, "bader_charge_e": 2.13}, "Hf": {"coordination": 6.3, "bond_A": 2.121, "bader_charge_e": 2.72}, "Y": {"coordination": 6.4, "bond_A": 2.256, "bader_charge_e": 2.24}, "O": {"coordination": 3.2, "bond_A": 2.135, "bader_charge_e": -1.37}}, "mean_anion_shifts_from_fluorite_A": {"tetragonal_along_a": 0.277, "polar_along_c": -0.147, "antipolar_along_c": 0.127}}, "gap_eV": {"r²SCAN+rVV10": 4.21, "HSE06": 5.3}}}, "across the cation planes": {"motion": "The threefold oxygens go on through a plane of cations, by the Pbcm structure. That moves charge the opposite way to the other two routes.", "barrier_meV_per_formula_unit": {"r²SCAN+rVV10": 164.6, "r²SCAN": 173.5, "PBEsol": 163.5, "LDA": 163.7, "HSE06": 188.8}, "polarisation_uC_per_cm2": {"r²SCAN+rVV10": 71.0, "r²SCAN": 71.3, "PBEsol": 71.0, "LDA": 71.9}, "steepest_slope_as_a_field_there_and_back_MV_per_cm": {"r²SCAN+rVV10": [27.5, 17.1], "r²SCAN": [28.6, 18.3], "PBEsol": [26.6, 17.7], "LDA": [27.3, 17.6]}, "reversed_state's_energy_meV_per_formula_unit": {"r²SCAN+rVV10": -0.6, "r²SCAN": -2.1, "PBEsol": -1.2, "LDA": 0.6}, "r²SCAN+rVV10": {"anions'_mean_travel_against_the_cations_A": 0.774, "effective_charge_of_an_anion_over_that_travel_e": -2.02, "images": {"charge_switched_uC_per_cm2": [0.0, 6.9, 14.7, 22.8, 31.9, 43.9, 55.7, 68.7, 90.5, 109.4, 123.8, 134.0, 141.9], "energy_meV_per_formula_unit": [0.0, 10.9, 48.4, 92.3, 122.8, 142.0, 157.6, 164.3, 145.4, 92.2, 44.5, 9.3, -0.6], "largest_force_left_eV_per_A": 0.07}}, "top": {"r²SCAN+rVV10": {"a_b_c_A": [5.295, 5.021, 5.057], "volume_per_cation_site_A3": 33.62, "by_element": {"La": {"coordination": 6.5, "bond_A": 2.418, "bader_charge_e": 2.13}, "Hf": {"coordination": 6.1, "bond_A": 2.113, "bader_charge_e": 2.71}, "Y": {"coordination": 7.0, "bond_A": 2.301, "bader_charge_e": 2.25}, "O": {"coordination": 3.1, "bond_A": 2.117, "bader_charge_e": -1.36}}, "mean_anion_shifts_from_fluorite_A": {"tetragonal_along_a": 0.352, "polar_along_c": 0.595, "antipolar_along_c": 0.603}}, "gap_eV": {"r²SCAN+rVV10": 3.99, "HSE06": 5.06}}}}, "easiest_uniform_route": {"r²SCAN+rVV10": "by the tetragonal structure", "r²SCAN": "by the tetragonal structure", "PBEsol": "by the tetragonal structure", "LDA": "by the tetragonal structure", "HSE06": "by the tetragonal structure"}, "lowest_free_path_found": {"search": "PET-MAD relaxed 14 paths, towards 3 reversed states. The one that was kept, by its r²SCAN+rVV10 top, began as the route by the tetragonal structure, taken as a moving front. It has 6 high summits in PET-MAD, of which r²SCAN+rVV10 refined 2.", "barrier_meV_per_formula_unit": {"r²SCAN+rVV10": 8.6, "r²SCAN": 10.3, "PBEsol": 9.0, "LDA": 5.8, "HSE06": 9.6}, "r²SCAN+rVV10": {"barrier_eV_per_cell": 0.28, "barrier_over_the_lowest_uniform_one": 0.33, "rows_of_oxygen_at_the_top": {"under a fifth of the way": 0, "on their way": 2, "over four fifths of the way": 6}}, "top": {"r²SCAN+rVV10": {"a_b_c_A": [5.228, 5.093, 5.114], "volume_per_cation_site_A3": 34.04, "by_element": {"La": {"coordination": 6.8, "bond_A": 2.418, "bader_charge_e": 2.14}, "Hf": {"coordination": 6.5, "bond_A": 2.128, "bader_charge_e": 2.72}, "Y": {"coordination": 6.9, "bond_A": 2.287, "bader_charge_e": 2.24}, "O": {"coordination": 3.3, "bond_A": 2.141, "bader_charge_e": -1.37}}, "mean_anion_shifts_from_fluorite_A": {"tetragonal_along_a": 0.258, "polar_along_c": -0.149, "antipolar_along_c": -0.146}}, "gap_eV": {"r²SCAN+rVV10": 4.4, "HSE06": 5.54}}}, "changes": {"from": "HfO2, stress-free", "the barrier to uniform reversal by the tetragonal structure, in meV per formula unit": {"r²SCAN+rVV10": -59.7, "r²SCAN": -55.3, "PBEsol": -56.0, "LDA": -62.0, "HSE06": -53.2, "methods_agree_on_the_sign": "yes"}, "the barrier to uniform reversal with the layers changing roles, in meV per formula unit": "Not compared, as the two cases' bands pass by different structures halfway.", "the barrier to uniform reversal across the cation planes, in meV per formula unit": {"r²SCAN+rVV10": -3.1, "r²SCAN": -8.5, "PBEsol": -7.0, "LDA": -2.5, "HSE06": -11.3, "methods_agree_on_the_sign": "yes"}, "the barrier on the lowest free path found, in meV per formula unit": {"methods_agree_on_the_sign": "yes", "note": "The two paths lead to different reversed states, by different routes, which the methods can rank differently."}, "the polarisation that reverses by the tetragonal structure, in μC/cm²": {"r²SCAN+rVV10": -16.4, "r²SCAN": -15.5, "PBEsol": -17.0, "LDA": -18.9, "methods_agree_on_the_sign": "yes"}, "the polarisation that reverses across the cation planes, in μC/cm²": {"r²SCAN+rVV10": 2.8, "r²SCAN": 2.0, "PBEsol": 3.3, "LDA": 4.5, "methods_agree_on_the_sign": "yes"}}, "r²SCAN+rVV10_structure_at_the_top_by_the_tetragonal_structure": {"cell_A": [[10.4, 0.0, 0.0], [0.0, 10.2, 0.0], [0.0, 0.0, 10.223]], "fractional_positions": {"La": "0.0201 0.9897 0.0256; 0.4749 0.4892 0.5062", "Hf": "0.9943 0.0117 0.5144; 0.9953 0.2561 0.2560; 0.0105 0.2406 0.7779; 0.9924 0.5057 0.0185; 0.9865 0.5038 0.5338; 0.9858 0.7472 0.2835; 0.9978 0.7490 0.7639; 0.2562 0.0279 0.2727; 0.2656 0.0053 0.7690; 0.2731 0.2523 0.0151; 0.2477 0.2433 0.5324; 0.2439 0.4991 0.7715; 0.2484 0.7502 0.0005; 0.2312 0.7385 0.5306; 0.5080 0.9991 0.0054; 0.5001 0.0002 0.5154; 0.5224 0.2361 0.2489; 0.5077 0.2477 0.7712; 0.4907 0.5085 0.0330; 0.5075 0.7535 0.2796; 0.7601 0.0056 0.2765; 0.7610 0.9998 0.7769; 0.7531 0.2498 0.0123; 0.7404 0.2409 0.5277; 0.7576 0.5055 0.2714; 0.7517 0.5059 0.7711; 0.7397 0.7420 0.0213; 0.7340 0.7480 0.5258", "Y": "0.2382 0.5329 0.2599; 0.4978 0.7367 0.7685", "O": "0.1510 0.1638 0.1532; 0.1096 0.1500 0.3991; 0.1402 0.1029 0.6443; 0.1345 0.1318 0.8877; 0.0923 0.4100 0.1577; 0.2549 0.4103 0.4310; 0.0899 0.3599 0.6344; 0.1556 0.3756 0.9031; 0.1207 0.6895 0.1426; 0.0935 0.6308 0.4060; 0.1237 0.6101 0.6546; 0.1027 0.6270 0.8997; 0.2400 0.9222 0.1011; 0.1361 0.8895 0.3452; 0.0732 0.8481 0.5982; 0.1511 0.8607 0.8483; 0.4028 0.1183 0.1357; 0.3689 0.1740 0.3867; 0.3957 0.1212 0.6398; 0.3727 0.1253 0.8895; 0.3673 0.3806 0.1613; 0.3433 0.3568 0.6752; 0.4164 0.3652 0.9115; 0.3867 0.6569 0.1354; 0.3555 0.6722 0.3894; 0.3568 0.6256 0.6466; 0.3523 0.6071 0.8993; 0.4089 0.9210 0.3520; 0.3328 0.8853 0.6203; 0.3918 0.8753 0.8998; 0.6495 0.1181 0.1435; 0.6132 0.1177 0.3936; 0.6467 0.1046 0.6449; 0.6178 0.1186 0.8963; 0.6046 0.3590 0.1069; 0.6497 0.3617 0.3637; 0.5886 0.3377 0.6159; 0.6675 0.3501 0.8550; 0.6375 0.6164 0.1474; 0.6115 0.6247 0.3873; 0.6391 0.6119 0.6450; 0.6104 0.6054 0.9024; 0.5786 0.8611 0.1255; 0.6521 0.8687 0.3777; 0.5844 0.8564 0.6150; 0.6503 0.8709 0.8866; 0.8909 0.1316 0.1458; 0.8584 0.1405 0.3903; 0.8961 0.1422 0.6389; 0.8679 0.1305 0.8862; 0.8483 0.3756 0.1387; 0.9239 0.3972 0.3798; 0.8345 0.3944 0.6240; 0.9082 0.3796 0.8881; 0.8841 0.6228 0.1431; 0.8500 0.6389 0.3908; 0.8814 0.6387 0.6392; 0.8544 0.6286 0.8915; 0.8432 0.8681 0.1427; 0.8973 0.8958 0.3821; 0.8342 0.8944 0.6250; 0.8949 0.8738 0.8746"}}, "notes_on_the_results": {"doubts": ["On the route by the tetragonal structure, in r²SCAN+rVV10, r²SCAN, PBEsol and LDA, an atom ends on another site than its own, as when it fills a vacancy. That hop is part of the route's energies and of the charge that it moves."]}, "run_times": ["tighter r²SCAN+rVV10 relaxations of the phases in our DFT code, 12 runs (94 atoms): 57 to 311 s each on 8 vCPUs (AMD EPYC, Intel Xeon).", "one route's r²SCAN+rVV10 relaxations and elastic bands in our DFT code, with starts and steps from PET-MAD, 4 runs (94 atoms): 712 to 3,115 s each on 8 vCPUs (Intel Xeon).", "a search for paths with PET-MAD, and its r²SCAN+rVV10 saddles in our DFT code, 2 runs (94 atoms): 2,815 to 2,939 s each on 16 vCPUs (Intel Xeon).", "r²SCAN+rVV10 single points in our DFT code, with a search for lower electronic states and Bader charges (94 atoms): 4,496 s on 8 vCPUs (Intel Xeon).", "the phases, bands and saddle relaxed again in r²SCAN, in our DFT code, with steps from PET-MAD (94 atoms): 3,121 s on 8 vCPUs (Intel Xeon).", "tighter r²SCAN relaxations of the phases in our DFT code (94 atoms): 226 s on 8 vCPUs (AMD EPYC).", "r²SCAN single points in our DFT code, with a search for lower electronic states (94 atoms): 904 s on 8 vCPUs (Intel Xeon).", "the phases, bands and saddle relaxed again in PBEsol, in our DFT code, with steps from PET-MAD (94 atoms): 1,611 s on 8 vCPUs (Intel Xeon).", "tighter PBEsol relaxations of the phases in our DFT code (94 atoms): 289 s on 8 vCPUs (Intel Xeon).", "PBEsol single points in our DFT code, with a search for lower electronic states (94 atoms): 373 s on 8 vCPUs (Intel Xeon).", "the phases, bands and saddle relaxed again in LDA, in our DFT code, with steps from PET-MAD (94 atoms): 2,258 s on 8 vCPUs (Intel Xeon).", "tighter LDA relaxations of the phases in our DFT code (94 atoms): 681 s on 8 vCPUs (Intel Xeon).", "LDA single points in our DFT code, with a search for lower electronic states (94 atoms): 327 s on 8 vCPUs (Intel Xeon).", "HSE06 single points in our DFT code, with a search for lower electronic states (94 atoms): 76 s on one H100.", "r²SCAN+rVV10 single points in our DFT code, with a search for lower electronic states and Berry phases (94 atoms): 7,643 s on 8 vCPUs (Intel Xeon).", "r²SCAN single points in our DFT code, with a search for lower electronic states and Berry phases (94 atoms): 5,039 s on 8 vCPUs (Intel Xeon).", "PBEsol single points in our DFT code, with a search for lower electronic states and Berry phases (94 atoms): 1,982 s on 8 vCPUs (Intel Xeon).", "LDA single points in our DFT code, with a search for lower electronic states and Berry phases (94 atoms): 783 s on 8 vCPUs (AMD EPYC).", "r²SCAN+rVV10 single points in our DFT code, with a search for lower electronic states (94 atoms): 220 s on 8 vCPUs (AMD EPYC)."]}